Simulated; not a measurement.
{"formula": "BiIn3Te6", "space_group": "P2_1/m", "property": "point defect", "of": {"defect": "Fe on In's site", "site": ["In", "2e", 0.2086, 0.25, 0.9373]}, "method": {"name": "r²SCAN+rVV10 supercell at one k-point, searched from several starting structures in PBEsol, corrected for its size, and set against HSE06's band edges", "program": "VASP 6.6.1, with our DFT code for the band edges and the permittivity, and pydefect 0.10.1 for the correction", "known_error": "Twenty-nine levels of Ti to Cu, nearly all in tetrahedral semiconductors, were 0.2 eV from measured ones on average, but both in gaps of over 3.5 eV were 0.8 too high; formation energies were 0.5 eV off for Schottky and Frenkel pairs, nearly all in halides, and a like calculation of neutral oxygen vacancies was 0.8 eV off; those tests had no host whose gap r²SCAN closes."}, "notes": ["The remaining notes are on the crystal's structure and ground state.", "Without spin–orbit coupling, the gap in r²SCAN+rVV10 of a compound of Pb, Bi or Po can be far wider than the real one, as it is in PbTe and Bi₂Te₃."], "caution": "Some of these results are doubtful; see the notes after them.", "structure": {"cell": {"a": 12.458, "b": 4.265, "c": 13.889, "beta": 116.92}, "sites": [["Bi", "2e", 0.2268, 0.25, 0.2398], ["In", "2e", 0.2086, 0.25, 0.9373], ["In", "2e", 0.4576, 0.25, 0.6641], ["In", "2e", 0.8454, 0.25, 0.3108], ["Te", "2e", 0.0066, 0.25, 0.7225], ["Te", "2e", 0.2067, 0.25, 0.5665], ["Te", "2e", 0.4352, 0.25, 0.1875], ["Te", "2e", 0.6366, 0.25, 0.5903], ["Te", "2e", 0.6503, 0.25, 0.1016], ["Te", "2e", 0.8723, 0.25, 0.961]], "relaxed_in": "r²SCAN+rVV10", "starting_structure": "a calculated one from the Alexandria database"}, "values": {"host_band_gap_eV": 0.24, "stable_charges": [0], "transition_levels": [], "formation_energy_with_fermi_level_at_valence_band_top_eV": {"+1": 0.49, "0": 0.36, "-1": 0.81, "-2": 1.41, "-3": 1.95}, "formation_energy_with_fermi_level_in_mid_gap_eV": 0.36, "growth_for_these_energies": {"favours_the_defect": "most", "chemical_potentials_from_elements_at_0_K_eV": {"Fe": -0.1, "In": -0.89}, "in_equilibrium_with": ["the phases into which the crystal would decompose, in its place", "solid In₂Te₃ from our own calculations", "solid FeTe₂ from the Materials Project", "solid FeTe from the Materials Project"]}}, "ground_state": {"method": "r²SCAN+rVV10", "program": "our DFT code", "energy_above_hull_meV_per_atom": 69, "magnetic_order": "none"}, "notes_on_the_results": {"notes": ["Charges from +1 to −3 were calculated, in a supercell of 60 atoms whose images lie 12.5 Å apart. There, at one mean-value k-point, away from Γ, VASP relaxed 28 defect structures with PBEsol, and then, with r²SCAN+rVV10, the best at each charge that the defect held. A relaxation stops, often at its first step in the second functional, once it is predicted to gain under 4 meV more in the first or 8 meV in the second, and that gain is counted. One that runs out of steps may have up to 50 meV left. The size correction (after Kumagai and Oba) uses a static permittivity of 19 to 107 by axis, from our DFT code's perturbation theory with r²SCAN. That functional gives this crystal a direct gap of only 0.51 eV, so the permittivity is a rough one, from a coarse k-mesh that avoids the points of high symmetry. Of three sites it is on the one that is lowest at a charge of −1, by 0.12 and 0.18 eV in PBEsol. Its other charges were started only there, and on another site its levels may differ.", "Aligned by the mean electrostatic potential, HSE06's valence-band top lies 0.12 eV below r²SCAN+rVV10's, and its conduction-band bottom 0.07 eV above r²SCAN+rVV10's, whose gap is 0.05 eV with the supercell's settings. Spin–orbit coupling is left out, and may narrow that gap by up to about 1 eV. Unless it is said below, a deep level stays put while those edges move, so its depth changes by that edge's shift.", "The defect is neutral at every Fermi level, with no level in the gap. No positive state was found to be stable in the gap (though the crossing (+1/0) lies only 0.12 eV inside the valence band). No negative state was found to be stable in the gap (though the crossing (0/−1) lies only 0.20 eV inside the conduction band).", "At a charge of 0, with three unpaired electrons and 84% of the atoms' spin on one Fe, it has 6 Te at 2.70 to 3.25 Å, where In had 6 Te at 2.91 to 3.34 Å.", "These energies put the crystal 69 meV per atom above its competing phases of other formulas, so it is taken as level with them, which narrows the chemical potentials' range or fixes them.", "Where Fe has a partly filled d or f shell, its levels are less sure, since r²SCAN misplaces such a shell. The spin isn't settled, since with five unpaired electrons the charge of 0 lies only about 0.13 eV higher than with three.", "No growth is in equilibrium with so unstable a crystal. Its own atoms' chemical potentials are on average 0.07 eV higher than those that are used, and one element's may be many times that, which would shift the formation energies, but not the levels.", "At a charge of +1, where it isn't stable, the last carriers may be the band's own, which only so small a cell holds near the defect. Only the nearest neighbours are listed, so longer bonds may be left out.", "The remaining notes are on the crystal's structure and ground state.", "Spin–orbit coupling takes the ground state's density of states at the Fermi level from 0.00 to 0.02 per eV per atom."]}, "run_times": {"this_property": ["Our DFT code, r²SCAN single point (20 atoms, 18 k-points): 22 s on 4 vCPUs (AMD EPYC).", "Our DFT code, r²SCAN single point (20 atoms, 70 k-points): 16 s on 16 vCPUs (AMD EPYC).", "Our DFT code, r²SCAN single point with band energies, 4 runs (20 atoms, 40 k-points): from 16 s (bands at 15 k-points) to 37 s (bands at 83 k-points) on 16 vCPUs (AMD EPYC), summing to 91 s.", "Our DFT code, HSE06 single point with band energies, 5 runs (20 atoms, 18 k-points): from 5.8 min (bands at 10 k-points) to 11 min (bands at 6 k-points) on 32 vCPUs, summing to 41 min.", "Our DFT code, r²SCAN single point with band energies (20 atoms, 48 k-points, bands at 4 k-points): 16 s on 16 vCPUs (AMD EPYC).", "Our DFT code, r²SCAN DFPT permittivity and Born charges with their ground state (20 atoms, 15 k-points): 6.9 min on 16 vCPUs (AMD EPYC).", "Our DFT code, r²SCAN DFPT Γ-point phonons with their ground state (20 atoms, 15 k-points): 40 min on 16 vCPUs (AMD EPYC).", "pydefect, finite-size charge corrections, 31 runs: 2 to 4 s each on 4 vCPUs, summing to 83 s.", "Its runs, timed or not, include those on the perfect crystal, and any on an element, but not those behind its hull of competing phases."]}}